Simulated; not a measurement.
{"formula": "CoNi3", "space_group": "Pmmm", "property": "magnetic ground state among collinear orders", "method": {"name": "r²SCAN", "program": "dft", "known_error": "On metals of V to Ni other than oxides and halides in our tests, it told rightly whether a magnet has a net moment or is an antiferromagnet in 82 of 96, made strong magnets' net moments 14% too large on average, and gave moments to 13 of 22 that have no magnetic order. Its competing phases and elements may have used one too. Put on one zero, their energies agreed within 0.13 meV per atom in nine of ten, but about one magnetic run in fifty ended in another state."}, "notes": ["The moments are spins alone, and a site's is that within a sphere whose radius is about 0.4 of its atom's shortest bond.", "A label such as Ni1 counts that element's sites, in the structure's order.", "Moments that are too large can reverse the polarisation's sign, as they do in iron.", "r²SCAN puts the magnetic metals Cr, Fe and Co too low in energy beside many of their compounds, so one that has been made can seem unstable, most of all where that element is among its competing phases.", "In our tests r²SCAN made most magnetic metals' net moments too large, a few by over half. A weak moment can be several times too large, and even a large one may not be real."], "caution": "Some of these results are doubtful; see the notes after them.", "structure": {"cell": {"a": 2.443, "b": 3.527, "c": 4.899}, "sites": [["Co", "1a", 0, 0, 0], ["Ni", "1c", 0, 0, 0.5], ["Ni", "2t", 0.5, 0.5, 0.2493]], "relaxed_in": "r²SCAN", "starting_structure": "a calculated one from the Alexandria database"}, "values": {"magnetic_order": "ferromagnetic", "kind_of_order_is_decided_in_this_method": true, "net_moment_μB_per_formula_unit": 4.0, "magnetisation_T": 1.1, "site_moments_μB": {"Co": 2.02, "Ni1": 0.75, "Ni2": 0.78}, "spin_polarisation_at_fermi_level_percent": -73, "list_of_orders": [{"order": "parallel spins", "energy_meV_per_magnetic_atom": 0}, {"order": "spins opposed in none of the Co–Co pairs at 2.44 Å, 1/4 of the Ni2–Ni2 pairs at 2.45 Å, none of the Co–Ni2 pairs at 2.47 Å and none of the Co–Co pairs at 3.52 Å (0.7 μB on only 2/3 of the Ni)", "energy_meV_per_magnetic_atom": 62}, {"order": "spins opposed in none of the Co–Co pairs at 2.44 Å, none of the Ni2–Ni2 pairs at 2.45 Å, none of the Co–Ni1 pairs at 2.45 Å, half of the Co–Ni2 pairs at 2.47 Å and all of the Co–Co pairs at 3.52 Å (0.2 to 0.7 μB on Ni)", "energy_meV_per_magnetic_atom": 104}, {"order": "spins opposed in all of the Co–Co pairs at 2.44 Å, none of the Co–Ni1 pairs at 2.45 Å and none of the Co–Co pairs at 3.52 Å (0.6 μB on only 1/3 of the Ni)", "energy_meV_per_magnetic_atom": 136}]}, "measured": ["Measured on Ni3Co (Fm-3m): ordered moment 1.9 μB (for Co, neutron diffraction).", "Measured on CoNi3 (alloy, Fm-3m): ordered moment 1.9 μB (for Co, neutron diffuse scattering).", "Measured on Ni3Co (Fm-3m): saturation moment per atom 0.9 μB (extrapolated to 0 K and infinite field, magnetic induction).", "Measured on CoNi3 (alloy, Fm-3m): saturation moment per atom 0.9625 μB (magnetic induction)."], "ground_state": {"method": "r²SCAN", "program": "dft", "energy_above_hull_meV_per_atom": 10}, "notes_on_the_results": {"notes": ["By their coarse meshes of k-points, the list's energies can be several meV off.", "The polarisation is averaged over about 0.1 eV, and is negative since it favours the minority spin.", "This is the lowest state found from 25 collinear starts. The list's distances and energies, per Co or Ni atom, are from rougher runs with fewer k-points, on the structure relaxed from parallel spins. With the two compared states relaxed and with the full k-points, the best other state lies 61 meV per Co or Ni atom higher. The list leaves out further states, from +104 up."]}}